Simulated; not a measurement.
{"formula": "Co2FeGa", "space_group": "Fm-3m", "property": "relaxed structure and ground state", "method": {"name": "r²SCAN+D4", "program": "dft", "in_general": "The crystal is relaxed with density functional theory in a plane-wave PAW code, using r²SCAN+D4, with spin. That is r²SCAN, a meta-GGA functional, with the D4 correction for dispersion forces. DFT starts from a learned potential's guess (PET-MAD or PET-OMat) where that lies near the starting structure, and from the starting structure too where the guess goes far. A few collinear magnetic orders are tried wherever a moment survives, and the relaxation keeps the starting symmetry unless such an order lowers it. All this is at 0 K, for perfectly ordered crystals, without zero-point energy, spin–orbit coupling or a Hubbard U. D4 adds an attraction between pairs of atoms, whose strength goes by their elements, their numbers of neighbours and their estimated charges, and a term for triples. For many elements the pairs' strength can change abruptly with the number of neighbours, which put steps of up to 40 meV per atom in the energies of their measured crystals as we scaled the cells. Such steps turned up with Be, Na, Mg, K, Ca, Cr, Mn, Fe, Co, Ni, Rb, Sr, Tc, Ru, Pd, In, Sn, Cs, Ba, Eu, Re, Os, Tl and Pb, though seldom with some of them. Smaller ones, of up to about 7 meV per atom, also turned up with some of the other elements, most often Mo and W.", "caveats": ["In our tests, without D4, r²SCAN made most magnetic metals' net moments too large, a few by over half. A weak moment can be several times too large, and even a large one may not be real.", "r²SCAN puts the magnetic metals Cr, Fe and Co too low in energy beside many of their compounds, so one that has been made can seem unstable, most of all where that element is among its competing phases. In our tests, the formation energies of CoSb, Co₂P, Zr₂Co, HfCo₂, FeGe, FeSi and Cr₃Si lay about 0.1 to 0.2 eV per atom above measured ones, but those of Pt's alloys with Cr or Fe (CrPt₃, FePt, FePt₃ and Fe₃Pt) lay about as far below."]}, "notes": ["r²SCAN puts the magnetic metals Cr, Fe and Co too low in energy beside many of their compounds, so one that has been made can seem unstable, most of all where that element is among its competing phases. In our tests, the formation energies of CoSb, Co₂P, Zr₂Co, HfCo₂, FeGe, FeSi and Cr₃Si lay about 0.1 to 0.2 eV per atom above measured ones, but those of Pt's alloys with Cr or Fe (CrPt₃, FePt, FePt₃ and Fe₃Pt) lay about as far below.", "In our tests, without D4, r²SCAN made most magnetic metals' net moments too large, a few by over half. A weak moment can be several times too large, and even a large one may not be real.", "The dispersion term of r²SCAN+D4 can change abruptly with an atom's number of neighbours. As we scaled measured crystals' cells, this put steps of up to 39 meV per atom in the energies of some with Fe, and of up to 9 meV per atom in the energies of some with Co. We didn't check this crystal or its elements' references for such a step. One could make its cell and energy wrong."], "structure": {"cell": {"a": 5.654}, "sites": [["Co", "8c", 0.25, 0.25, 0.25], ["Fe", "4a", 0, 0, 0], ["Ga", "4b", 0.5, 0.5, 0.5]], "relaxed_in": "r²SCAN+D4", "starting_structure": "a measured one from the Crystallography Open Database", "before_relaxation": {"space_group": "Fm-3m", "cell": {"a": 5.737}, "sites": [["Co", "8c", 0.25, 0.25, 0.25], ["Fe", "4a", 0, 0, 0], ["Ga", "4b", 0.5, 0.5, 0.5]]}}, "values": {"volume_Å3_per_atom": 11.3, "density_g_per_cm3": 8.95, "formation_energy_eV_per_atom": -0.268, "band_gap_eV": 0.0, "magnetic_order": "ferromagnetic", "net_spin_moment_μB_per_formula_unit": 5.14, "largest_atomic_spin_moment_μB": 2.94}, "measured": ["Measured at an unlisted temperature: a = 5.737 Å (Buschow et al., Journal of Magnetism and Magnetic Materials 38, 1, 1983; COD 1524168). The relaxed volume is 4.3% smaller."], "notes_on_the_results": {"notes": ["Relaxed Co₂FeGa: space group Fm-3m, 4 atoms in the primitive cell, 11.30 Å³ per atom, 8.95 g/cm³", "Neighbours: Co has 4 Fe at 2.45 Å, 4 Ga at 2.45 Å and 6 Co at 2.83 Å. Fe has 8 Co at 2.45 Å and 6 Ga at 2.83 Å. Ga has 8 Co at 2.45 Å and 6 Fe at 2.83 Å. The shortest Fe–Fe distance is 4.00 Å and Ga–Ga 4.00 Å.", "Formation energy: −0.268 eV per atom, from ferromagnetic fcc Co (space group Fm-3m; r²SCAN+D4 puts this form 26 meV per atom lower than hcp Co), ferromagnetic bcc Fe (space group Im-3m) and α-Ga (space group Cmce).", "Magnetism: ferromagnetic, with a net moment of 5.14 μB per formula unit (μ₀M = 1.327 T). The moments within atomic spheres, whose radii are about 0.4 of each atom's shortest bond and so grow with it, are Co 1.31, Fe 2.94, Ga −0.06 μB.", "This is the lowest state found from nine collinear starts. On the structure relaxed from parallel spins, rougher runs with fewer k-points give the states these energies in meV per Co or Fe atom, by the share of pairs that are opposed: parallel, 0; 1/4 of Co–Fe at 2.45 Å and 1/3 of Co–Co at 2.83 Å, +143; 1/4 of Co–Fe at 2.45 Å and half of Co–Co at 2.83 Å, +160. With each relaxed and with the full k-points, the best other state of short period lies 154 meV per Co or Fe atom higher. An order that turns over less often, as with two layers up and two down, or unevenly, as with one spin in four, lies closer to parallel spins, at +132 meV per Co or Fe atom with the full k-points, but isn't counted as the best other state. The list leaves out further states, from +244 up.", "Band gap (r²SCAN+D4): none, so it is a metal. The density of states at the Fermi level, averaged over about 0.1 eV, is 0.33 per eV per atom. Its spin polarisation is 11%, in favour of the majority spin. It isn't a half-metal: the minority spin has a gap of 0.64 eV, but the Fermi level lies 0.24 eV below it."]}, "run_times": {"this_calculation": ["r²SCAN+D4 single point, 9 runs: from 5 s (4 atoms, 6×6×6 k-mesh, spin-polarised) to 27 s (8 atoms, 864 k-points, spin-polarised) on 4 vCPUs (Intel Xeon), summing to 2.1 min.", "r²SCAN+D4 single point, 2 runs (16 atoms, spin-polarised): 11 s (256 k-points, light settings) and 20 s (490 k-points) on 16 vCPUs (Intel Xeon).", "r²SCAN+D4 relaxation (4 atoms, 9×9×9 k-mesh, spin-polarised, 4 steps): 8 s on 4 vCPUs (Intel Xeon).", "r²SCAN+D4 relaxation, 5 runs (spin-polarised): from 7 s (8 atoms, 500 k-points, 6 steps) to 24 s (16 atoms, 210 k-points, 7 steps) on 16 vCPUs (Intel Xeon), summing to 62 s.", "r²SCAN+D4 single point, 3 runs (spin-polarised, light settings): from 14 s (4 atoms, 9×9×9 k-mesh) to 4.7 min (8 atoms, 512 k-points) on 4 vCPUs (Intel Xeon), summing to 5.5 min.", "r²SCAN+D4 single point with band energies, 3 runs (4 atoms, 17×17×17 k-mesh, spin-polarised): from 12 s (bands at 6 k-points) to 23 s (bands at 177 k-points) on 4 vCPUs (Intel Xeon), summing to 48 s.", "Together these used 59 vCPU-minutes."]}}